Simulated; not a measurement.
{"formula": "Cr3CoB3", "space_group": "Cmcm", "property": "electric field gradients and quadrupole couplings", "method": {"name": "r²SCAN", "program": "dft", "known_error": "In our tests on 74 crystals, none a known magnet or with a U, 83 quadrupole couplings lay typically 10% from the measured ones, but small ones can be far off, and in four salts with nearly degenerate d orbitals Fe's Mössbauer splittings were mostly 1.6 to 3 times too large."}, "notes": ["The gradients are for atoms at rest. Vzz is the tensor's principal value of largest size. A coupling is the size of eQVzz/h, for the isotope's tabulated quadrupole moment Q (Stone, IAEA, INDC(NDS)-0833, 2021). A site's number counts its element's sites in the structure's order.", "The gradients are those of the magnetic state, whose order, uneven filling of the orbitals or slight distortion can give a site a gradient or an asymmetry that the structure's symmetry forbids. Where it makes a site's atoms differ, the largest is given. An NQR line leaves out the hyperfine field of that order, which would split it.", "The remaining notes are on the crystal's structure and ground state.", "r²SCAN puts the magnetic metals Cr, Fe and Co too low in energy beside many of their compounds, so one that has been made can seem unstable, most of all where that element is among its competing phases.", "r²SCAN can give a metal moments that are too large, or that the real one lacks, and can choose the wrong order."], "caution": "Some of these results are doubtful; see the notes after them.", "values": {"sites": {"Cr1": {"Vzz_1e21_V_per_m2": 1.83, "asymmetry": 0.93, "isotope": "53Cr", "quadrupole_coupling_size_MHz": 6.63, "highest_NQR_line_MHz": 3.76}, "Cr2": {"Vzz_1e21_V_per_m2": -1.69, "asymmetry": 0.13, "isotope": "53Cr", "quadrupole_coupling_size_MHz": 6.14, "highest_NQR_line_MHz": 3.08}, "Co": {"Vzz_1e21_V_per_m2": 0.84, "asymmetry": 0.67, "isotope": "59Co", "quadrupole_coupling_size_MHz": 8.49, "highest_NQR_line_MHz": 1.73}, "B1": {"Vzz_1e21_V_per_m2": -0.15, "asymmetry": 0.54, "Vzz_axis": "along c", "isotope": "11B", "quadrupole_coupling_size_MHz": 0.152, "highest_NQR_line_MHz": 0.08}, "B2": {"Vzz_1e21_V_per_m2": -0.33, "asymmetry": 0.77, "Vzz_axis": "along a", "isotope": "11B", "quadrupole_coupling_size_MHz": 0.327, "highest_NQR_line_MHz": 0.179}}}, "structure": {"cell": {"a": 2.973, "b": 7.964, "c": 10.256}, "sites": [["Cr", "4c", 0, 0.0027, 0.25], ["Cr", "8f", 0, 0.2912, 0.1105], ["Co", "4a", 0, 0, 0], ["B", "4c", 0, 0.7144, 0.25], ["B", "8f", 0, 0.4089, 0.6065]], "relaxed_in": "r²SCAN", "starting_structure": "a guess, made by putting other elements into another crystal's structure, and relaxing or resizing it with learned potentials"}, "ground_state": {"method": "r²SCAN", "program": "dft", "energy_above_hull_meV_per_atom": 53, "magnetic_order": "antiferromagnetic"}, "notes_on_the_results": {"notes": ["By Löwdin's projections, B1's p orbital along the axis of Vzz holds 0.87 electrons, and the two across it 0.91 each on average; B2's p orbital along the axis of Vzz holds 0.93 electrons, and the two across it 0.90 each on average. These counts move charge from anions to cations, so they compare only between sites with like neighbours, and to about 0.03 electron. In our tests an imbalance of under 0.2 electron followed the gradient poorly.", "At Cr1, Cr2 and Co, a coarser mesh of k-points may change the gradient by up to a quarter, or by 0.04 × 10²¹ V/m² where it is small.", "Where the asymmetry is near 1, Vzz's sign and axis say little."]}, "run_times": {"this_property": ["r²SCAN single point with electric field gradients, 2 runs (14 atoms, spin-polarised): 1.9 min (864 k-points) and 3.1 min (1,536 k-points) on 16 vCPUs (AMD EPYC).", "r²SCAN single point (14 atoms, 864 k-points, spin-polarised): 2.2 min on 16 vCPUs (AMD EPYC).", "Together these used 1.9 vCPU-hours."]}}